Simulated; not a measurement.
{"formula": "Cu2SiS3", "space_group": "Fdd2", "property": "effective masses", "method": {"name": "r²SCAN without spin–orbit coupling or phonons, as the bare bands' conductivity masses, averaged over each edge's carriers at 300 K", "program": "The DFT code and BoltzTraP2 26.3.1", "known_error": "In our tests against HSE06 with spin–orbit coupling, r²SCAN's mean masses were 8% off for the electrons of 12 semiconductors and 13% off for the holes of nine, which were mostly too light."}, "notes": ["A carrier's mass is the harmonic mean over directions.", "The distance to the next band is the least at one k-point, among the states within 0.1 eV of the edge.", "A density-of-states mass gives the effective density of states at 300 K, and can lie under the conductivity mass where a band isn't parabolic.", "The remaining notes are on the crystal's structure and ground state.", "r²SCAN puts Cu's and Ag's filled d levels too high, so such a compound's gap is typically 0.6 to 1.1 eV too narrow, and can close."], "values": {"electron_mass_mₑ": 0.33, "electron_masses_by_direction_mₑ": {"along c": 0.28, "along a": 0.29, "along b": 0.47}, "electron_density_of_states_mass_mₑ": 0.31, "effective_density_of_conduction_states_at_300_K_per_cm3": 4.3e+18, "conduction_bottom_at": "Γ", "distance_to_the_next_conduction_band_eV": 0.3, "hole_mass_mₑ": 1.1, "hole_masses_by_direction_mₑ": {"along c": 0.92, "along b": 1.3, "along a": 1.3}, "hole_density_of_states_mass_mₑ": 1.0, "effective_density_of_valence_states_at_300_K_per_cm3": 2.6e+19, "valence_top_at": "Γ", "distance_to_the_next_valence_band_eV": 0.14}, "structure": {"cell": {"a": 7.361, "b": 22.199, "c": 10.246}, "sites": [["Cu", "8a", 0, 0, 0], ["Cu", "8a", 0, 0, 0.4956], ["Cu", "16b", 0.0045, 0.1707, 0.4965], ["Si", "16b", 0.0182, 0.3338, 0.4975], ["S", "16b", 0.0034, 0.2429, 0.8784], ["S", "16b", 0.0082, 0.0852, 0.3734], ["S", "16b", 0.0122, 0.4145, 0.368]], "relaxed_in": "r²SCAN", "starting_structure": "a calculated one from the Alexandria database"}, "ground_state": {"method": "r²SCAN", "program": "dft", "energy_above_hull_meV_per_atom": 10, "magnetic_order": "none"}, "run_times": {"this_property": ["r²SCAN single point with band energies, 6 runs (24 atoms, 24 k-points): from 15 s (bands at 30 k-points) to 1.9 min (bands at 320 k-points) on 16 vCPUs (AMD EPYC), summing to 5.4 min.", "BoltzTraP2, band interpolation and Boltzmann transport (24 atoms, 9 bands, 485 irreducible k-points): 12 s on 4 vCPUs (AMD EPYC).", "Together these used 87 vCPU-minutes."]}}